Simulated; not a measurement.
{"series": "SiH2N(C(CH3)(NCH3))(CH3)* → Me-amd* + SiH2* (Me-amd is N,N'-dimethylacetamidinate, C4H9N2), on the clean faces of conductors", "what_changes": "the face", "about": "These values are gathered from the members' own records, and the series may have further members that aren't given here. A pair of members is compared in the methods that have both. The methods disagree on it if two put it in opposite orders, each by more than any stated margin, and it's otherwise too close to tell if one is within that margin. Signs are counted likewise. A percentage is null where the mean size is within the margin. Agreement between methods doesn't show that they're right.", "quantities": [{"quantity": "the reaction's energy, in eV", "methods_and_checks": ["Plane-wave PAW DFT. rev-vdW-DF2 made the structures and vibrations, from starts that learned potentials proposed, and r²SCAN+rVV10, optB88-vdW and RPBE are single points on those structures. optB88-vdW is close kin to rev-vdW-DF2, so their agreement shows little, and RPBE has no dispersion, so it binds large fragments too weakly. A star marks what is adsorbed. Each fragment is alone in its cell on a clean face, where a film that grows is crowded and rough. Energies are electronic, with no zero-point energy unless they say so. Against 9 binding energies of H, O and small molecules on Ru, Rh and Ir, derived from measurements, the mean absolute error was 0.33 eV (29% of the mean size) in rev-vdW-DF2, 0.49 (43%) in r²SCAN+rVV10, 0.33 (29%) in optB88-vdW and 0.29 (25%) in RPBE. In rev-vdW-DF2, all of them were too strong. RPBE's error is mostly that of NH₃ and two alkanes, which it binds too weakly or not at all. In rev-vdW-DF2, 7 differences between them of over 0.2 eV (0.61 on average) were 25% off, and 100% had the right sign. So rev-vdW-DF2 missed our pass mark (0.2 eV and 25%, with differences under 50% off and 85% right in sign). Trends between faces are barely tested. No measured case had a halogen, a precursor or a large ligand, or was on Mo or a compound."], "members": [{"member": "Co(0001)", "rev-vdW-DF2": 0.01, "r²SCAN+rVV10": 0.11, "optB88-vdW": 0.05, "RPBE": 0.05}, {"member": "CoSi(100)", "rev-vdW-DF2": -0.14, "r²SCAN+rVV10": -0.35, "optB88-vdW": 0.01, "RPBE": -0.29}, {"member": "CoSi₂(110)", "rev-vdW-DF2": -0.15, "r²SCAN+rVV10": -0.2, "optB88-vdW": -0.06, "RPBE": -0.48}, {"member": "CoSi₂(111)", "rev-vdW-DF2": 0.28, "r²SCAN+rVV10": 0.13, "optB88-vdW": 0.35, "RPBE": 0.24}, {"member": "CsCl-type RuSi(110)", "rev-vdW-DF2": 0.3, "r²SCAN+rVV10": 0.34, "optB88-vdW": 0.4, "RPBE": 0.42}, {"member": "Cu(111)", "rev-vdW-DF2": 0.59, "r²SCAN+rVV10": 0.43, "optB88-vdW": 0.68, "RPBE": 0.58}, {"member": "Ir(111)", "rev-vdW-DF2": -0.18, "r²SCAN+rVV10": -0.21, "optB88-vdW": -0.23, "RPBE": -0.66}, {"member": "IrSi(011)", "rev-vdW-DF2": -0.06, "r²SCAN+rVV10": -0.06, "optB88-vdW": -0.09, "RPBE": -0.21}, {"member": "MnP-type RhSi(011)", "rev-vdW-DF2": 0.17, "r²SCAN+rVV10": 0.25, "optB88-vdW": 0.06, "RPBE": 0.1}, {"member": "Ni(111)", "rev-vdW-DF2": 0.02, "r²SCAN+rVV10": -0.04, "optB88-vdW": 0.06, "RPBE": 0.03}, {"member": "NiSi(010)", "rev-vdW-DF2": -0.69, "r²SCAN+rVV10": -0.83, "optB88-vdW": -0.68, "RPBE": -1.07}, {"member": "NiSi(111)", "rev-vdW-DF2": -0.07, "r²SCAN+rVV10": -0.12, "optB88-vdW": -0.11, "RPBE": -0.54}, {"member": "NiSi₂(111)", "rev-vdW-DF2": 0.07, "r²SCAN+rVV10": 0.06, "optB88-vdW": 0.12, "RPBE": -0.04}, {"member": "Ru(0001)", "rev-vdW-DF2": -0.13, "r²SCAN+rVV10": -0.17, "optB88-vdW": -0.16, "RPBE": -0.38}, {"member": "Ru(10-11)", "rev-vdW-DF2": -0.55, "r²SCAN+rVV10": -0.69, "optB88-vdW": -0.51, "RPBE": -0.64}, {"member": "Ru(10-15)", "rev-vdW-DF2": -0.25, "r²SCAN+rVV10": -0.27, "optB88-vdW": -0.3, "RPBE": -0.55}, {"member": "ScSi(010)", "rev-vdW-DF2": -0.89, "r²SCAN+rVV10": -0.97, "optB88-vdW": -0.85, "RPBE": -1.07}, {"member": "δ-Ni₂Si(100)", "rev-vdW-DF2": 0.31, "r²SCAN+rVV10": 0.34, "optB88-vdW": 0.28, "RPBE": 0.06}], "agreement": {"margin": 0.05, "all methods but RPBE": {"on_each_member's_sign": {"agree": 15, "disagree": 0, "too_close_to_tell": 3}, "on_each_pair's_order": {"agree": 125, "disagree": 9, "too_close_to_tell": 19}}, "all methods": {"on_each_member's_sign": {"agree": 14, "disagree": 0, "too_close_to_tell": 4}, "on_each_pair's_order": {"agree": 118, "disagree": 15, "too_close_to_tell": 20}}, "r²SCAN+rVV10 against rev-vdW-DF2": {"on_each_member's_sign": {"agree": 16, "disagree": 0, "too_close_to_tell": 2}, "on_each_pair's_order": {"agree": 135, "disagree": 2, "too_close_to_tell": 16}, "mean_difference": -0.0494, "mean_absolute_difference_as_percent_of_the_mean_size": 28.6, "mean_absolute_difference_in_changes_between_members_as_percent_of_their_mean_size": 24.2}, "optB88-vdW against rev-vdW-DF2": {"on_each_member's_sign": {"agree": 15, "disagree": 0, "too_close_to_tell": 3}, "on_each_pair's_order": {"agree": 130, "disagree": 3, "too_close_to_tell": 20}, "mean_difference": 0.0211, "mean_absolute_difference_as_percent_of_the_mean_size": 21.8, "mean_absolute_difference_in_changes_between_members_as_percent_of_their_mean_size": 18.8}, "RPBE against rev-vdW-DF2": {"on_each_member's_sign": {"agree": 15, "disagree": 0, "too_close_to_tell": 3}, "on_each_pair's_order": {"agree": 129, "disagree": 5, "too_close_to_tell": 19}, "mean_difference": -0.172, "mean_absolute_difference_as_percent_of_the_mean_size": 70.6, "mean_absolute_difference_in_changes_between_members_as_percent_of_their_mean_size": 49.3}}}, {"quantity": "the barrier, as the rise from the reactants to the highest of them, the top and the products, in eV", "methods_and_checks": ["Plane-wave PAW DFT. rev-vdW-DF2 made the structures and vibrations, from starts that learned potentials proposed, and r²SCAN+rVV10, optB88-vdW and RPBE are single points on those structures. optB88-vdW is close kin to rev-vdW-DF2, so their agreement shows little, and RPBE has no dispersion, so it binds large fragments too weakly. A star marks what is adsorbed. Each fragment is alone in its cell on a clean face, where a film that grows is crowded and rough. Energies are electronic, with no zero-point energy unless they say so. Against 15 barriers of small molecules on Ru, Rh, Ir and NiAl, derived from measurements (three are those of functionals that match molecular beams, one of them RPBE), the mean absolute error was 0.41 eV (46% of the mean size) in rev-vdW-DF2, 0.50 (55%) in r²SCAN+rVV10, 0.35 (39%) in optB88-vdW and 0.16 (18%) in RPBE. On average rev-vdW-DF2 put the 7 from the gas 0.56 eV (77%) too low, the 5 splittings on the surface 0.29 eV (31%) too low and the 3 recombinations 0.28 eV (22%) too high. In rev-vdW-DF2, 29 differences between them of over 0.2 eV (0.87 on average) were 58% off, and 86% had the right sign. So rev-vdW-DF2 missed our pass mark (0.2 eV and 25%, with differences under 50% off and 85% right in sign). RPBE met it. Trends between faces are barely tested. No measured case had a halogen, a precursor or a large ligand, or was on Mo or a silicide."], "members": [{"member": "CoSi(100)", "rev-vdW-DF2": 0.14, "r²SCAN+rVV10": 0.0, "optB88-vdW": 0.31, "RPBE": 0.17}, {"member": "CoSi₂(110)", "rev-vdW-DF2": 0.43, "r²SCAN+rVV10": 0.5, "optB88-vdW": 0.44, "RPBE": 0.29}, {"member": "CoSi₂(111)", "rev-vdW-DF2": 0.74, "r²SCAN+rVV10": 0.67, "optB88-vdW": 0.81, "RPBE": 0.87}, {"member": "CsCl-type RuSi(110)", "rev-vdW-DF2": 0.67, "r²SCAN+rVV10": 0.68, "optB88-vdW": 0.75, "RPBE": 0.85}, {"member": "Cu(111)", "rev-vdW-DF2": 0.75, "r²SCAN+rVV10": 0.68, "optB88-vdW": 0.82, "RPBE": 0.88}, {"member": "Ir(111)", "r²SCAN+rVV10": 0.98, "optB88-vdW": 0.96, "RPBE": 0.85}, {"member": "IrSi(011)", "rev-vdW-DF2": 0.52, "r²SCAN+rVV10": 0.5, "optB88-vdW": 0.62, "RPBE": 0.88}, {"member": "MnP-type RhSi(011)", "rev-vdW-DF2": 0.52, "r²SCAN+rVV10": 0.65, "optB88-vdW": 0.44, "RPBE": 0.68}, {"member": "Ni(111)", "rev-vdW-DF2": 0.32, "r²SCAN+rVV10": 0.35, "optB88-vdW": 0.33, "RPBE": 0.33}, {"member": "NiSi(010)", "rev-vdW-DF2": 0.4, "r²SCAN+rVV10": 0.49, "optB88-vdW": 0.47, "RPBE": 0.38}, {"member": "NiSi(111)", "rev-vdW-DF2": 0.91, "r²SCAN+rVV10": 0.98, "optB88-vdW": 0.93, "RPBE": 0.61}, {"member": "NiSi₂(111)", "rev-vdW-DF2": 0.69, "r²SCAN+rVV10": 0.77, "optB88-vdW": 0.71, "RPBE": 0.68}, {"member": "Ru(0001)", "rev-vdW-DF2": 0.38, "r²SCAN+rVV10": 0.38, "optB88-vdW": 0.33, "RPBE": 0.12}, {"member": "Ru(10-11)", "rev-vdW-DF2": 0.57, "r²SCAN+rVV10": 0.56, "optB88-vdW": 0.59, "RPBE": 0.53}, {"member": "Ru(10-15)", "note": "Further bonds part past its top.", "rev-vdW-DF2": 0.24, "r²SCAN+rVV10": 0.24, "optB88-vdW": 0.18, "RPBE": 0.0}, {"member": "ScSi(010)", "rev-vdW-DF2": 0.04, "r²SCAN+rVV10": 0.05, "optB88-vdW": 0.05, "RPBE": 0.08}, {"member": "δ-Ni₂Si(100)", "note": "In DFT a rough band between a minimum of the reactants and one of the products showed no saddle above both, so the top is the highest minimum on it.", "rev-vdW-DF2": 0.5, "r²SCAN+rVV10": 0.62, "optB88-vdW": 0.44, "RPBE": 0.23}]}]}